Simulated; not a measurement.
{"formula": "WRu2P", "space_group": "P4/mmm", "property": "Mössbauer parameters", "of": {"nucleus": "99Ru"}, "method": {"name": "r²SCAN", "program": "dft", "known_error": "In our tests its isomer shifts missed 11 measured ones by 0.06 mm/s on average, of a range of 1.9."}, "notes": ["The parameters are for atoms at rest. Velocities are for the γ ray of 89.4 keV. The coupling is eQVzz, for the excited level's tabulated quadrupole moment Q of +231 mb (Stone, IAEA, INDC(NDS)-0833, 2021).", "The isomer shift is against Ru metal, from the density at the nucleus by a straight line that is fitted to the measured shifts of 11 sites. Four of those are complex ions, which we calculated in salts of our own choice. We haven't compared this nucleus's calculated couplings with measured ones.", "Spin–orbit coupling is left out, which can move the gradients at and beside W. In our tests it moved some heavy elements' by next to nothing, and Bi's in Bi₂Se₃ by over half."], "values": {"sites": {"Ru": {"isomer_shift_mm_per_s": -0.25, "quadrupole_coupling_mm_per_s": -0.14, "Vzz_1e21_V_per_m2": -1.76, "asymmetry": 0, "Vzz_axis": "along c"}}}, "structure": {"cell": {"a": 2.82, "c": 6.742}, "sites": [["W", "1a", 0, 0, 0], ["Ru", "2h", 0.5, 0.5, 0.2896], ["P", "1b", 0, 0, 0.5]], "relaxed_in": "r²SCAN", "starting_structure": "a calculated one from the Alexandria database"}, "ground_state": {"method": "r²SCAN", "program": "dft", "energy_above_hull_meV_per_atom": 124, "magnetic_order": "none"}, "notes_on_the_results": {"notes": ["By Löwdin's projections, Ru's d orbitals hold 7.39 electrons, and dxy + dx²−y² − (dxz + dyz)/2 − dz² is 0.00, with z along the axis of Vzz. These counts move charge from anions to cations, so they compare only between sites with like neighbours, and to about 0.03 electron. A positive imbalance makes Vzz more positive, but uneven p orbitals, which aren't counted, often outweigh it."]}, "run_times": {"this_property": ["r²SCAN single point with electric field gradients (4 atoms, 18,502 k-points): 14 s on 16 vCPUs (AMD EPYC).", "r²SCAN single point with electric field gradients (4 atoms, 7,056 k-points): 19 s on 4 vCPUs (AMD EPYC).", "r²SCAN single point (4 atoms, 3,888 k-points): 14 s on 4 vCPUs (AMD EPYC).", "Together these used 5.9 vCPU-minutes."]}}